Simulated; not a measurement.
{"formula": "AgCu2PSe4", "space_group": "I-42m", "property": "band gap", "method": {"name": "HSE06, without phonons or spin–orbit coupling, but for the values that name the coupling", "program": "dft", "known_error": "In our tests on 80 compounds of Cu or Ag, HSE06 missed the measured gap by 0.35 eV on average, and was usually too narrow."}, "values": {"band_gap_eV": 1.25, "gap_type": "direct", "valence_top_at": "Γ", "conduction_bottom_at": "Γ", "least_direct_gap_eV": 1.25, "band_gap_with_spin_orbit_eV": 1.22}, "structure": {"cell": {"a": 5.789, "c": 10.385}, "sites": [["Ag", "2a", 0, 0, 0], ["Cu", "4d", 0, 0.5, 0.25], ["P", "2b", 0, 0, 0.5], ["Se", "8i", 0.2215, 0.2215, 0.3693]], "relaxed_in": "r²SCAN", "starting_structure": "a calculated one from the Alexandria database"}, "ground_state": {"method": "r²SCAN", "program": "dft", "energy_above_hull_meV_per_atom": 0, "band_gap_eV": 0.53, "magnetic_order": "none"}, "notes_on_the_results": {"notes": ["The gap with spin–orbit coupling is HSE06's, less the 0.03 eV that the coupling takes from the gap in r²SCAN on this structure."]}, "run_times": {"this_property": ["HSE06 single point with band energies (8 atoms, 5×5×5 k-mesh, bands at 4 k-points): 52 s on 16 vCPUs (AMD EPYC).", "r²SCAN+SOC single point with band energies (8 atoms, 5×5×5 k-mesh, with a search for the band edges): 2.2 min on 16 vCPUs (AMD EPYC).", "Together these used 49 vCPU-minutes.", "Of these, the runs added for a study of the band edges with spin–orbit coupling used 35 vCPU-minutes."]}}